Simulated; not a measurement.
{"formula": "Tl3CeAc2Te6", "space_group": "C2/m", "property": "orbital make-up of the electronic states", "method": {"name": "r²SCAN+rVV10, with Löwdin's projections of the states", "program": "our DFT code", "known_error": "In our tests on 61 crystals, our DFT code and VASP agreed within 0.05 eV on a centre and 1 point on a share nine times in ten, but another choice of orbitals often changes a share by 10 to 60% of itself, and typically moves a centre by 0.1 eV, or by 0.3 for an early metal's d and 0.7 for a metal's p."}, "notes": ["Our DFT code projects the states on free atoms' orbitals, made orthogonal by Löwdin's method, and our own script averages over energy, so counts and shares are approximate.", "A shell's centre is the mean energy of the middle 80% of its filled states, over all its element's atoms, and its marks are the means around their 10% and 90% points. Its count includes its share of the bonds, so a formally empty shell has one too.", "Energies are from the valence-band top, and states are counted down to −12 eV, or −17 for Tl 6s, Tl 6p, Ce 5d, Ac 6d, Te 5s and Te 5p. A shell may have gaps between its marks, so its centre is a mean and needn't be a level. Weight in a distant band can pull a mark far out, and the centre too.", "The shares of the highest filled and the lowest empty state are means over any states that are degenerate with them. Those within 0.3 eV can differ, since a flatter band nearby can outweigh that state.", "The rest of the states lies in shells that aren't named, such as most elements' outer s, or in no orbital, as between the atoms. Most metals' empty p shells aren't projected on, so their neighbours' counts and shares take in part of that weight.", "The d shells of Ce and Ac are wide enough to take in part of the neighbours' states, so their weight in the filled states can be too high.", "The f shell of Ac is empty in the free atom, so its count is mixed in from other states, and its weight in the filled states depends much on the projection.", "These states are calculated without spin–orbit coupling, which would split Ce 4f, Te 5p and Tl 6p.", "The remaining notes are on the crystal's structure and ground state.", "r²SCAN leaves the 4f electron of trivalent Ce at the Fermi level, which can make an insulator a metal. A partly filled 4f shell has several states in r²SCAN, and a calculation can end in one that is up to 0.1 eV per atom above the lowest.", "r²SCAN+rVV10 can choose the wrong magnetic order, or give one to a crystal that really has none."], "caution": "The crystal's structure or ground state is in some doubt; see the notes after the results.", "values": {"filled_shells": {"Tl 6s": {"electrons_per_atom": 1.9, "centre_eV": -4.84, "lower_mark_eV": -5.7, "upper_mark_eV": -1.1}, "Tl 6p": {"electrons_per_atom": 1.0, "centre_eV": null, "lower_mark_eV": null, "upper_mark_eV": -1.6}, "Ce 5d": {"electrons_per_atom": 1.8, "centre_eV": null, "lower_mark_eV": null, "upper_mark_eV": -1.3}, "Ce 4f": {"electrons_per_atom": 1.2, "centre_eV": -0.13, "lower_mark_eV": -1.3, "upper_mark_eV": 0.0}, "Ac 6d": {"electrons_per_atom": 1.9, "centre_eV": null, "lower_mark_eV": null, "upper_mark_eV": -1.3}, "Ac 5f": {"electrons_per_atom": 0.4, "centre_eV": -2.97, "lower_mark_eV": -10.3, "upper_mark_eV": -1.0}, "Te 5s": {"electrons_per_atom": 1.7, "centre_eV": -10.49, "lower_mark_eV": -11.2, "upper_mark_eV": -9.6}, "Te 5p": {"electrons_per_atom": 4.5, "centre_eV": -2.03, "lower_mark_eV": -3.7, "upper_mark_eV": -1.1}}, "shares_within_0.3_eV_of_the_valence_band_top_percent": {"Ce 4f": 96, "Te 5p": 2, "Tl 6s": 1}, "shares_within_0.3_eV_of_the_conduction_band_bottom_percent": {"Ce 4f": 91, "Ac 6d": 3, "Te 5p": 2, "Tl 6p": 1, "Ac 5f": 1, "the rest": 1}, "shares_of_the_highest_filled_state_percent": {"Ce 4f": 99}, "shares_of_the_lowest_empty_state_percent": {"Ce 4f": 89, "Ac 6d": 6, "Tl 6p": 2, "Te 5p": 1, "Ac 5f": 1, "the rest": 1}, "other_spins_edge_below_the_valence_band_top_eV": 0.05, "other_spins_edge_above_the_conduction_band_bottom_eV": 0.33, "top_and_bottom_have_opposite_spins": false}, "structure": {"cell": {"a": 8.175, "b": 14.152, "c": 8.479, "beta": 108.74}, "sites": [["Tl", "2a", 0, 0, 0], ["Tl", "4g", 0, 0.331, 0], ["Ce", "2d", 0, 0.5, 0.5], ["Ac", "4h", 0, 0.1663, 0.5], ["Te", "4i", 0.2538, 0, 0.7313], ["Te", "8j", 0.2378, 0.3383, 0.7285]], "relaxed_in": "r²SCAN+rVV10", "starting_structure": "a calculated one from the Alexandria database"}, "ground_state": {"method": "r²SCAN+rVV10", "program": "our DFT code", "energy_above_hull_meV_per_atom": 20, "magnetic_order": "ferromagnetic", "kind_of_order_is_decided_in_this_method": false}, "notes_on_the_results": {"notes": ["Part of Tl 6p lies far down, among the s bands, which pull its lower mark down to −10.6 eV, and can pull its centre too, which comes out at −3.66 eV, so neither is given as a value.", "Part of Ce 5d lies far down, among the s bands, which pull its lower mark down to −9.0 eV, and can pull its centre too, which comes out at −2.66 eV, so neither is given as a value.", "Part of Ac 6d lies far down, among the s bands, which pull its lower mark down to −10.5 eV, and can pull its centre too, which comes out at −3.15 eV, so neither is given as a value.", "The remaining notes are on the crystal's structure and ground state.", "The magnetic order is undecided, since the lowest states are too close to rank with confidence. The spins lie 8.2 Å or more apart and hardly couple, so they would be paramagnetic at all but the lowest temperatures.", "Beside the open 4f shell of trivalent Ce, the gap in r²SCAN+rVV10 usually opens at the 4f levels, and one of this size was typically a third of HSE06's in our tests."]}, "run_times": {"this_property": ["Our DFT code, r²SCAN+rVV10 single point with density of states (12 atoms, 48 k-points, 448-point k-mesh for the density of states, spin-polarised): 3.3 min on 16 vCPUs (Intel Xeon)."]}}